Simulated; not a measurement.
{"property": "adsorption energy", "adsorbate": "Cl2", "adsorbate_name": "chlorine", "adsorbate_formula": "Cl2", "surface": "bare monoclinic HfO₂(-111)", "series": ["Adsorption of the halogens on bare monoclinic HfO₂(-111), changing the halogen", "Adsorption of chlorinating gases on bare monoclinic HfO₂(-111), changing the gas", "Adsorption of Cl2 on bare oxides, changing the oxide", "Adsorption of Cl2 on monoclinic HfO₂(-111), changing how the surface is ended"], "definition": "The energy of the slab with one adsorbate, less those of the relaxed clean slab and the free adsorbate, so that a negative one means binding. It has no zero-point, thermal or spin–orbit term.", "method": "Plane-wave PAW DFT, with a dipole correction and Gaussian smearing of 0.01 eV, extrapolated to none. r²SCAN+rVV10 relaxed the slabs at a cutoff of 570 eV with the Γ point. rev-vdW-DF2, RPBE-D3, HSE06-D3 and ωB97M-V are self-consistent single points on those structures, at 510 eV (570 for ωB97M-V). D3 is the dftd3 library's, with zero damping for RPBE and Becke–Johnson damping for HSE06. The free adsorbate is in a box, at Γ. The DFT code's cutoffs are the middle of a smooth edge, and its single points have its search for lower electronic states. The slab's runs have no spin, and that with the adsorbate was tested for a magnetic state.", "slab": "The slab was cut from the bulk crystal, with 3 trilayers, of which the lowest is held. Its back is bare and relaxed. Its cell has 72 O and 36 Hf, and one adsorbate on one side, which is 0.76 per nm².", "search": "The learned potential PET-MAD with D3 proposed poses from 80 starts and 24 further moves, and a second search proposed other sites for a product. DFT took a few steps in 13 trials, and went on to relax 8. The search was for the whole molecule, and didn't look for its reactions, whose products may lie much lower. Starts were put in contact, so a barrier may lie between the gas and a structure here.", "known_errors": "Against 25 measured energies of small molecules on bare MgO, TiO₂ and ZnO, r²SCAN+rVV10 passed our check. It missed them by 0.12 eV on average (20% of their mean), always binding too strongly, and changes between like cases by 0.08 eV (23%). The other methods' errors in the energies were 9% in rev-vdW-DF2, 17% in RPBE-D3, 24% in HSE06-D3 and 19% in ωB97M-V. None of those adsorbates had Cl, so this case counts as unchecked. In 76 adsorptions of molecules on silicon and, less often, its oxide and nitride, mostly weak ones, the mean differences from our values corrected to CCSD(T) were 8% (0.05 eV) for r²SCAN+rVV10, 10% for rev-vdW-DF2, 12% for ωB97M-V, 15% for RPBE-D3 and 17% for HSE06-D3. In 70 random cases, two searches that were at least as thorough as this one differed by over 0.05 eV in five (by up to 1.2 eV, or about 50%), and in a sixth only one of them found a minimum with the molecule whole. So a lower structure is missed in a few per cent or more. In 25 cases, 1.3 to 2 times the area moved the energy by 0.02 eV on average (1%), and 0.19 at most. In 27 cases on nine crystalline faces, a slab half as thick again moved it by 0.01 eV on average (1%) and 0.08 at most, but on rutile TiO₂(110) the thickness moved it by up to 0.3 eV (12%).", "adsorption_energy_eV": {"r²SCAN+rVV10": -0.76, "rev-vdW-DF2": -0.66, "RPBE-D3": -0.53, "HSE06-D3": -0.66, "ωB97M-V": -0.51}, "agreement": "The 5 functionals agree on the sign. They span 0.25 eV, or 33% of r²SCAN+rVV10's value.", "lower_product_from_another_start": {"about": "So in r²SCAN+rVV10 the whole adsorbate is at best metastable. The barrier to this wasn't calculated and may be high, and other products may lie lower.", "binding": "It is split into Cl (bonded to the surface's O) and Cl (bonded to the surface's Hf). Within the adsorbate 1 Cl–Cl bond opened.", "energy_from_the_same_zero_eV": {"r²SCAN+rVV10": -1.54, "rev-vdW-DF2": -1.2, "RPBE-D3": -0.98, "HSE06-D3": -1.52, "ωB97M-V": -1.6}}, "log10_of_the_desorption_rate_per_s": {"about": "Only an estimate, which takes the binding energy for the barrier. Its prefactor of 1e15 per second is assumed, and could be off by two or three powers of ten. Each 0.1 eV of error in the energy is about another, and r²SCAN+rVV10 mostly binds too strongly, so the true rate is probably higher, and may lie outside the range. A reaction may come first.", "150 °C": {"r²SCAN+rVV10": 6, "range_over_the_functionals": [6, 9]}, "300 °C": {"r²SCAN+rVV10": 8, "range_over_the_functionals": [8, 11]}}, "in_r²SCAN+rVV10": {"geometry": {"about": "A bond here is a distance within 0.4 Å of the sum of two covalent radii, or 0.3 Å with H.", "binding": "1 of its Cl is bonded to 1 Hf of the surface.", "bonds_to_the_surface": {"adsorbate Cl to surface Hf (which had bonds to 6 O)": {"ang": [2.65], "bond_index_ICOBI": [0.33]}}, "height_of_its_lowest_Cl_over_the_outermost_O_ang": 1.2, "its_most_changed_bonds_free_and_adsorbed_ang": {"Cl–Cl": [[1.99, 2.065]]}, "largest_move_in_the_slab_but_for_H_ang": {"O": 0.1}, "shortest_distance_to_its_periodic_images_ang": 10.19}, "parts_of_the_energy_eV": {"straining_the_slab": 0.1, "straining_the_adsorbate": 0.05, "joining_the_two_in_those_shapes": -0.91}, "rVV10's_term_within_the_whole_eV": -0.25, "bader_charges_e": {"net_on_the_adsorbate's_atoms": -0.11, "at_its_closest_bonds_before_and_after": {"adsorbate Cl": [0.0, -0.04], "surface Hf (which had bonds to 6 O)": [2.69, 2.69]}}, "dipole_of_the_free_adsorbate_debye": 0.0, "shift_of_the_vacuum_level_on_adsorption_eV": -0.07, "vibrations": {"about": "Harmonic and unscaled. The slab is fixed but for atoms bonded to the adsorbate (unless 6.5 or more times as heavy as their partner), so some modes are partly the slab's. The zero-point change is with all of it fixed. The adsorbed list has only modes with over 12% of their kinetic energy on the adsorbate. Modes against the surface are rough, and those under 100 cm⁻¹ aren't listed.", "free_per_cm": [554], "adsorbed_per_cm": [415, 234, 169, 136, 107], "change_of_zero_point_energy_on_adsorption_eV": 0.02}, "structure": {"about": "In Å, from the slab's nearest atom, with z along the outward normal.", "cell_ang": [[11.87, 0.0, 0.0], [-4.945, 11.033, 0.0], [0.0, 0.0, 26.0]], "adsorbate": ["Cl -1.63 0.58 1.72", "Cl -3.37 1.20 2.64"], "nearest_atoms_of_the_slab": ["O 0.00 0.00 0.00", "Hf -1.94 0.43 -0.91", "O -3.87 -0.11 -0.52", "O -3.08 2.23 -0.71", "O -0.69 1.97 -1.61", "Hf -5.08 1.65 -0.65", "Hf 1.17 1.92 -0.38", "O -1.49 -1.56 -1.41", "O -3.59 -2.62 0.52", "O 0.01 3.80 0.07"]}}, "orbital_levels_from_the_vacuum_eV": {"about": "A thin slab's edges differ from a thick crystal's, and may be those of either face. An empty level within 1.2 eV of the vacuum is left out.", "r²SCAN+rVV10": {"clean_slab_over_the_whole_zone": {"highest_filled": -6.84, "lowest_empty": -2.36}, "free_adsorbate": {"highest_filled": -7.58, "lowest_empty": -4.12}, "clean_slab_on_the_mesh": {"highest_filled": -6.86, "lowest_empty": -2.3}, "with_the_adsorbate_on_the_mesh": {"highest_filled": -6.79, "lowest_empty": -4.65, "shares_of_those_on_the_adsorbate": [0.0, 0.87]}}, "HSE06": {"clean_slab_over_the_whole_zone": {"highest_filled": -7.52, "lowest_empty": -1.91}, "free_adsorbate": {"highest_filled": -8.32, "lowest_empty": -3.57}, "with_the_adsorbate_on_the_mesh": {"highest_filled": -7.44, "lowest_empty": -4.16, "shares_of_those_on_the_adsorbate": [0.0, 0.88]}}}, "runs_below": "They are those on the slab with its adsorbate, and any that ran out of memory. The references' had like inputs, and are left out with their warnings. The first steps were stopped after six on purpose, which the DFT code can call a failure.", "run_times": ["search for poses with the learned potential PET-MAD-S 1.6.0 and D3 (110 atoms): 562 s on 16 vCPUs (AMD EPYC).", "r²SCAN+rVV10 first steps from several poses in the DFT code, 4 runs (110 atoms): 215 to 579 s each on 8 vCPUs (AMD EPYC).", "r²SCAN+rVV10 relaxation, 8 runs (110 atoms): 126 to 529 s each on 8 vCPUs (AMD EPYC, Intel Xeon).", "relaxations with a learned potential, and not DFT (110 atoms): 19 s on one shared H100.", "r²SCAN+rVV10 forces at displaced structures, for vibrations, in the DFT code (110 atoms): 741 s on 8 vCPUs (AMD EPYC).", "r²SCAN+rVV10 single point, 2 runs (110 atoms): 270 to 484 s each on 8 vCPUs (AMD EPYC).", "rev-vdW-DF2 and RPBE single points, 2 runs (110 atoms): 61 to 79 s each on 8 vCPUs (AMD EPYC).", "HSE06 single point, 2 runs (110 atoms): 14 to 16 s each on one H200.", "ωB97M-V single point, 2 runs (110 atoms): 28 to 49 s each on one H200."]}